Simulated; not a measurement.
{"formula": "NiSeS", "space_group": "P3m1", "property": "band gap", "method": {"name": "HSE06, without phonons or spin–orbit coupling", "program": "dft", "known_error": "In our tests HSE06 closed several narrow gaps, of up to 0.3 eV, and an optical one of 0.75 eV. A zero can also be false where the real crystal has a lower symmetry."}, "notes": ["The calculation keeps the crystal's symmetry, so it could miss a gap that needs orbitals or charges to order, or atoms to pair."], "caution": "The crystal's structure or ground state is in some doubt; see the notes after the results.", "structure": {"cell": {"a": 3.447, "c": 4.86}, "sites": [["Ni", "1a", 0, 0, 0], ["Se", "1b", "1/3", "2/3", 0.2616], ["S", "1c", "2/3", "1/3", 0.7719]], "relaxed_in": "r²SCAN+rVV10", "starting_structure": "a calculated one from the Alexandria database"}, "values": {"band_gap_eV": 0.0}, "ground_state": {"method": "r²SCAN+rVV10", "program": "dft", "energy_above_hull_meV_per_atom": 63, "band_gap_eV": 0.0, "magnetic_order": "none"}, "notes_on_the_results": {"notes": ["The remaining notes are on the crystal's structure and ground state.", "Another structure of this formula, one from the Materials Project in space group P2_13, lies 46 meV per atom below the crystal."]}, "run_times": {"this_property": ["HSE06 single point with band energies (3 atoms, 384 k-points, bands at 3 k-points): 17 s on 16 vCPUs (AMD EPYC).", "HSE06 single point (3 atoms, 384 k-points): 7 s on 16 vCPUs (AMD EPYC).", "Together these used 6.4 vCPU-minutes."]}}